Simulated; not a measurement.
{"formula": "Cu2CdGeTe2S2", "space_group": "C2", "property": "Seebeck coefficient against doping and temperature", "of": {"carriers": "electrons"}, "method": {"name": "Boltzmann equation at a constant relaxation time, on r²SCAN's bands with spin–orbit coupling", "program": "The DFT code and BoltzTraP2 26.3.1", "known_error": "In our tests on 18 doped crystals with gaps under 1 eV in r²SCAN, it missed 76 measured coefficients by 24 μV/K in the median, and nine in ten by under 100."}, "notes": ["BoltzTraP2 interpolated the bands from 347 k-points that symmetry leaves distinct, and misses further points near the edges by about 2 meV.", "The undoped values hang on the gap, and the coefficient above all on the assumption that electrons and holes have the same relaxation time. At 300 K they hold only for a perfect crystal, since a real one's defects can outnumber so few carriers.", "Each mass is that of one parabolic band with as many electrons and the same conductivity or Seebeck coefficient. Those are of the electrons alone, and count the undoped crystal's own among them.", "The values without an axis are for grains of all orientations side by side. In so low a symmetry the axes are the conductivity's principal ones, which are found anew at each doping and temperature.", "While one sign of carrier conducts, the coefficient depends on how the relaxation time changes with energy, and not on its length. The second set of values has scattering in proportion to the density of states, which in doped crystals missed measurements by more, nearly always falling short, and sometimes had the wrong sign.", "Doping only moves the Fermi level in the static crystal's bands, which is crude at 10²¹ per cm³. Phonon drag and polarons are left out, and whether the crystal can be so doped or so heated isn't calculated.", "The remaining notes are on the crystal's structure and ground state.", "r²SCAN puts Cu's and Ag's filled d levels too high, so such a compound's gap is typically 0.6 to 1.1 eV too narrow, and can close."], "caution": "Some of these results are doubtful; see the notes after them.", "values": {"net_doping_per_cm3": [1e+18, 1e+19, 1e+20, 1e+21], "seebeck_coefficient_microvolt_per_K": {"300 K": [-202, -81, -65, null], "600 K": [-302, -186, -117, null], "900 K": [-180, -249, -163, null]}, "seebeck_coefficient_with_scattering_by_density_of_states_microvolt_per_K": {"300 K": [-145, -14, 7, null], "600 K": [-224, -63, 26, null], "900 K": [-191, -122, 3, null]}, "seebeck_coefficient_by_axis_microvolt_per_K": {"best conducting": {"300 K": [-203, -80, -66, null], "600 K": [-302, -184, -119, null], "900 K": [-195, -257, -166, null]}, "second": {"300 K": [-200, -81, -66, null], "600 K": [-300, -187, -119, null], "900 K": [-169, -249, -167, null]}, "third": {"300 K": [-203, -82, -62, null], "600 K": [-302, -188, -112, null], "900 K": [-177, -240, -155, null]}}, "conductivity_over_relaxation_time_1e18_per_ohm_m_s": {"300 K": [0.24, 1.8, 9.5, null], "600 K": [0.2, 1.5, 8.6, null], "900 K": [0.57, 1.2, 7.4, null]}, "conductivity_over_relaxation_time_by_axis_1e18_per_ohm_m_s": {"best conducting": {"300 K": [0.27, 2.1, 11, null], "600 K": [0.23, 1.6, 9.6, null], "900 K": [0.59, 1.3, 8.2, null]}, "second": {"300 K": [0.25, 1.8, 9.6, null], "600 K": [0.21, 1.5, 8.8, null], "900 K": [0.59, 1.2, 7.6, null]}, "third": {"300 K": [0.21, 1.6, 8.2, null], "600 K": [0.18, 1.3, 7.5, null], "900 K": [0.53, 1.1, 6.4, null]}}, "undoped_seebeck_coefficient_microvolt_per_K": {"300 K": -396, "600 K": -220, "900 K": -151}, "undoped_seebeck_coefficient_with_scattering_by_density_of_states_microvolt_per_K": {"300 K": -617, "600 K": -305, "900 K": -200}, "undoped_seebeck_coefficient_by_axis_microvolt_per_K": {"best conducting": {"300 K": -266, "600 K": -191, "900 K": -152}, "second": {"300 K": -434, "600 K": -214, "900 K": -137}, "third": {"300 K": -538, "600 K": -263, "900 K": -165}}, "undoped_conductivity_over_relaxation_time_1e18_per_ohm_m_s": {"300 K": 0.00083, "600 K": 0.084, "900 K": 0.53}, "undoped_conductivity_over_relaxation_time_by_axis_1e18_per_ohm_m_s": {"best conducting": {"300 K": 0.00098, "600 K": 0.093, "900 K": 0.55}, "second": {"300 K": 0.00083, "600 K": 0.085, "900 K": 0.55}, "third": {"300 K": 0.00068, "600 K": 0.074, "900 K": 0.49}}, "undoped_carriers_of_each_sign_per_cm3": {"300 K": 2700000000000000.0, "600 K": 3.8e+17, "900 K": 3.6e+18}, "fermi_level_above_the_conduction_band_bottom_eV": {"300 K": [0.01, 0.13, 0.3, null], "600 K": [-0.05, 0.09, 0.27, null], "900 K": [-0.07, 0.01, 0.22, null]}, "conductivity_mass_in_electron_masses": {"300 K": [0.12, 0.15, 0.3, null], "600 K": [0.16, 0.19, 0.33, null], "900 K": [0.25, 0.27, 0.38, null]}, "seebeck_mass_in_electron_masses": {"300 K": [0.098, 0.13, 0.48, null], "600 K": [0.15, 0.2, 0.47, null], "900 K": [0.27, 0.3, 0.5, null]}, "highest_power_factor_over_relaxation_time_1e10_W_per_m_K2_s": {"300 K": 4.0, "600 K": 13, "900 K": 22}, "doping_at_that_power_factor_per_cm3": {"300 K": 1e+20, "600 K": 2e+20, "900 K": 2e+20}, "seebeck_coefficient_at_that_power_factor_microvolt_per_K": {"300 K": -61, "600 K": -97, "900 K": -124}, "with_a_coefficient_of_at_least_100_microvolt_per_K": {"highest_power_factor_over_relaxation_time_1e10_W_per_m_K2_s": {"300 K": 1.1, "600 K": 13}, "doping_at_that_power_factor_per_cm3": {"300 K": 5e+18, "600 K": 2e+20}, "seebeck_coefficient_at_that_power_factor_microvolt_per_K": {"300 K": -102, "600 K": -101}}, "gap_of_these_bands_eV": 0.36}, "structure": {"cell": {"a": 12.505, "b": 5.831, "c": 5.839, "beta": 116.08}, "sites": [["Cu", "4c", 0.2502, 0, 0.3031], ["Cd", "2a", 0, 0.479, 0], ["Ge", "2b", 0, 0.0397, 0.5], ["Te", "4c", 0.142, 0.7794, 0.8721], ["S", "4c", 0.1306, 0.2427, 0.3984]], "relaxed_in": "r²SCAN", "starting_structure": "a calculated one from the Open Quantum Materials Database"}, "ground_state": {"method": "r²SCAN", "program": "dft", "energy_above_hull_meV_per_atom": 41, "magnetic_order": "none"}, "notes_on_the_results": {"notes": ["The undoped crystal's own electrons and holes change the coefficient by 10 μV/K or more up to 10¹⁸ per cm³ at 600 K and up to 10¹⁹ at 900 K, and the second set's often at heavier doping and lower temperature too. Those values hang on the gap, and on giving electrons and holes the same relaxation time. r²SCAN usually makes a gap too narrow. HSE06 gives these bands a gap of 0.97 eV.", "The bands have a gap of 0.36 eV, against a gap of 0.41 eV without spin–orbit coupling.", "Within 0.3 eV of their bottom, the conduction bands have minima at Γ (one valley) and at the zone-boundary point k = (0.5, 0.5, −0.5) (2 valleys, 0.22 eV higher). Here k is in the reciprocal axes of the conventional cell. Valleys with a barrier of under 15 meV between them count as one.", "A null Seebeck coefficient at one doping is where the Fermi level would lie over 0.5 eV beyond the gap, which wasn't calculated.", "The highest power factor is sought among the dopings of 10¹⁷ to 10²¹ per cm³ that give the coefficient the carriers' own sign, and leave the Fermi level within 0.5 eV of the gap. At 300 and 600 K its coefficient is under 100 μV/K in size, so the carriers' own conduction of heat would leave a poor thermoelectric."]}, "run_times": {"this_property": ["r²SCAN+SOC single point with band energies, 4 runs (8 atoms, 96 k-points): from 24 s (bands at 40 k-points) to 58 s (bands at 161 k-points) on 16 vCPUs (AMD EPYC), summing to 3.0 min.", "BoltzTraP2, band interpolation and Boltzmann transport (8 atoms, 10 bands, 347 irreducible k-points): 19 s on 4 vCPUs (AMD EPYC).", "BoltzTraP2, band interpolation and search for valleys (8 atoms, 10 bands, 347 irreducible k-points): 17 s on 4 vCPUs (AMD EPYC).", "Together these used 50 vCPU-minutes."]}}